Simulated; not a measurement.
{"formula": "Y6MoO12", "space_group": "R-3", "property": "point defect", "of": {"defect": "Mg on Y's site"}, "method": {"name": "r²SCAN supercell at one k-point, searched from several starting structures in PBEsol, corrected for its size, and set against HSE06's band edges, with the energies of the states that are stable or nearly so from a larger supercell of 152 atoms", "program": "VASP 6.6.1, with our DFT code for the band edges and the permittivity, and pydefect 0.10.1 for the correction", "known_error": "Twenty-four acceptors' levels were 0.26 eV from measured ones on average, and mostly too deep; formation energies were 0.5 eV off for Schottky and Frenkel pairs, nearly all in halides, and a like calculation of neutral oxygen vacancies was 0.8 eV off; those tests had no larger supercell, with which 21 acceptors' error fell from 0.22 to 0.16 eV."}, "notes": ["Charges from +1 to −1 were calculated, in a supercell of 76 atoms whose images lie 9.8 Å apart. There, at one mean-value k-point, away from Γ, VASP relaxed 22 defect structures with PBEsol, and then, with r²SCAN, the best at each charge that the defect held. A relaxation stops, often at its first step in the second functional, once it is predicted to gain under 4 meV more in the first or 8 meV in the second, and that gain is counted. One that runs out of steps may have up to 50 meV left. The size correction (after Kumagai and Oba) uses a static permittivity of 18 to 32 by axis.", "This Mg has no valence electron left to give once the defect's charge is −1, so at +1 the further holes are on the host's atoms. Only the nearest neighbours are listed, so longer bonds may be left out. In such a compound of Mo, HSE06's gap may be too wide as well as too narrow, and the levels' depths err with it. The edges' error also passes into the formation energies of charged states, and of those with a shallow or localised carrier.", "The remaining notes are on the crystal's structure and ground state.", "The gap in r²SCAN is typically 20 to 30% too narrow, by our tests."], "caution": "Some of these results are doubtful; see the notes after them.", "values": {"host_band_gap_eV": 3.64, "stable_charges": [1, -1], "further_charges_may_be_stable": true, "transition_levels": [{"charges": "+1/-1", "above_valence_band_eV": 1.17, "below_conduction_band_eV": 2.48}], "formation_energy_with_fermi_level_at_valence_band_top_eV": {"+1": 0.72, "-1": 3.05}, "formation_energy_with_fermi_level_in_mid_gap_eV": 1.23, "growth_for_these_energies": {"favours_the_defect": "most", "chemical_potentials_from_elements_at_0_K_eV": {"Mg": -4.85, "Y": -8.04}, "in_equilibrium_with": ["O₂ gas at 1000 K and 1 bar", "solid Y₂MoO₆ from the Materials Project", "solid MgO from the Materials Project"]}}, "structure": {"cell": {"a": 9.75, "c": 9.326}, "sites": [["Y", "18f", 0.0424, 0.2551, 0.6439], ["Mo", "3a", 0, 0, 0], ["O", "18f", 0.032, 0.2235, 0.4003], ["O", "18f", 0.038, 0.1828, 0.8879]], "relaxed_in": "r²SCAN", "starting_structure": "a calculated one from the Materials Cloud three-dimensional crystals database, as copied in the data set Massive Atomic Diversity"}, "ground_state": {"method": "r²SCAN", "program": "our DFT code", "energy_above_hull_meV_per_atom": 0, "magnetic_order": "none"}, "notes_on_the_results": {"notes": ["Aligned by the mean electrostatic potential, HSE06's valence-band top lies 0.75 eV below r²SCAN's, and its conduction-band bottom 0.26 eV above r²SCAN's, whose gap is 2.64 eV with the supercell's settings. Unless it is said below, a deep level stays put while those edges move, so its depth changes by that edge's shift.", "With r²SCAN, VASP also relaxed the states that are stable or nearly so in a larger supercell, of 152 atoms whose images lie 12.9 Å apart, and corrected them likewise. That changed their energies by −0.08 eV at +1, −0.02 eV at 0, +0.06 eV at 0 with the hole trapped and −0.04 eV at −1. The results include those changes, while the structures, the relaxation that follows a capture and any other state's energy are the first cell's. Counting from the valence-band top, the first cell alone gave (+1/0) at 1.12 eV; (0/−1) at 1.18 eV.", "The level (+1/−1) takes more than one electron at once, but there the charge 0 lies 0.09 eV higher with its hole self-trapped (and its self-interaction taken out), so near that a negative U isn't shown.", "At a charge of −1, it has 5 O at 2.01 to 2.27 Å, where Y had 6 O at 2.18 to 2.42 Å (of which 1 O is now 3.04 Å away), and lies 0.4 Å off the site. At a charge of +1, it has 5 O at 1.93 to 2.39 Å, where Y had 6 O at 2.18 to 2.42 Å (of which 1 O is now 3.13 Å away), and lies 0.6 Å off the site, and one O atom has moved 0.9 Å towards the defect's site, and two O have formed a bond of 1.53 Å.", "The following capture's numbers are only for information, and aren't settled, since one of its two states is never stable. At a charge of 0 the defect can capture an electron from the conduction-band bottom, which frees 2.56 eV. The atoms then move, by 2.7 amu^½ Å in mass-weighted distance, and give 1.26 eV to phonons, so the emission peaks at 1.30 eV. Of that relaxation, 0.34 eV is the correction for the cell's size, mostly for the ions' polarisation beyond it. The motion and its forces are only those within the cell. By the forces that set off that motion, the phonons' mean energy is 57 meV, and so the Huang–Rhys factor is 22. That makes the band 0.63 eV wide at half its height in the cold, and 0.70 eV at 300 K. The two states' parabolas cross 0.34 eV up, which is the classical barrier to capture without light. Any error in HSE06's gap passes into these energies. This capture is at the level (0/−1), 1.08 eV above the valence-band top and 2.56 eV below the conduction-band bottom. That isn't among the levels above, since the state at a charge of 0 misses being stable by 0.09 eV where it comes nearest. In that state the hole traps itself. It is shared by two O, which close from 2.70 to 2.39 Å and hold 40% and 35% of its orbital.", "With the Fermi level at the valence-band top, the formation energy is 1.97 eV at a charge of 0. By these runs that charge is never stable.", "O₂ is taken as no richer than at 1000 K and 1 bar, and all else is at 0 K. With the Fermi level less than 0.59 eV below the conduction-band bottom its energy is below zero, so it would form until it had pushed the Fermi level back."]}, "run_times": {"this_property": ["Our DFT code, r²SCAN single point (19 atoms, 54 k-points): 7 s on 4 vCPUs (Intel Xeon 6975P-C).", "Our DFT code, HSE06 single point with band energies (19 atoms, 54 k-points, bands at 5 k-points): 1.8 min on 16 vCPUs (AMD EPYC).", "Our DFT code, r²SCAN single point with band energies (19 atoms, 100 k-points, bands at 4 k-points): 10 s on 4 vCPUs (Intel Xeon Platinum 8488C).", "Our DFT code, r²SCAN DFPT Γ-point phonons, permittivity and Born charges with their ground state (19 atoms, 81 k-points, further k-points of its own for the field's response): 40 s on 16 vCPUs (AMD EPYC).", "pydefect, finite-size charge corrections, 33 runs: 2 to 4 s each on 4 vCPUs, summing to 83 s.", "Its runs, timed or not, include those on the perfect crystal, and any on an element, but not those behind its hull of competing phases."]}}